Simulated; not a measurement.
{"formula": "Cs4PbMg3F12", "space_group": "R-3m", "property": "refractive index and optical absorption", "method": {"name": "r²SCAN by independent particles, moved to HSE06's gap, without excitons, local fields, phonons or spin–orbit coupling", "program": "dft", "known_error": "In our tests on 54 crystals with direct gaps over 1.2 eV, it missed the refractive index measured below the gap by 3% on average, while Abbe numbers were about a quarter too high, and absorption near the edge was often only half the measured."}, "notes": ["If p, d or f levels of Pb form a band edge, spin–orbit coupling mixes them, which can shrink the spread between polarisations.", "The onsets share the error of HSE06's gap. In our tests on ten halides of Tl or Pb, HSE06 without spin–orbit coupling missed the measured gap by 0.3 eV on average, either way.", "In our tests on five halides of Tl or Pb, HSE06's gap with the coupling was 0.4 to 1.0 eV narrower than the measured one.", "Coordinates of k are in the reciprocal axes of the conventional cell.", "The remaining notes are on the crystal's structure and ground state.", "Without spin–orbit coupling, the gap in r²SCAN of a halide of Tl or Pb is typically about 10% too narrow.", "With spin–orbit coupling a gap in r²SCAN is usually too narrow, so it needn't be nearer the real one than the gap without."], "caution": "Some of these results are doubtful; see the notes after them.", "structure": {"cell": {"a": 6.347, "c": 30.641}, "sites": [["Cs", "6c", 0, 0, 0.1321], ["Cs", "6c", 0, 0, 0.282], ["Pb", "3a", 0, 0, 0], ["Mg", "3b", 0, 0, 0.5], ["Mg", "6c", 0, 0, 0.412], ["F", "18h", 0.1369, 0.8631, 0.4578], ["F", "18h", 0.1514, 0.8486, 0.6213]], "relaxed_in": "r²SCAN", "starting_structure": "a guess, made by putting other elements into another crystal's structure, and relaxing or resizing it with learned potentials"}, "values": {"refractive_index_at_long_wavelengths": 1.54, "electronic_permittivity": 2.36, "refractive_index_at_589_nm": 1.55, "birefringence_at_long_wavelengths": 0.002, "birefringence_at_589_nm": 0.002, "abbe_number": 65, "onset_of_direct_absorption_at_1_per_μm_eV": 7.15, "onset_above_band_gap_eV": 0.42, "onset_of_direct_absorption_at_10_per_μm_eV": 7.24, "direct_absorption_at_589_nm_per_μm": 0, "efficiency_of_an_ideal_solar_cell_0.5_μm_thick_by_direct_absorption_percent": 0.0}, "ground_state": {"method": "r²SCAN", "program": "dft", "energy_above_hull_meV_per_atom": 0, "magnetic_order": "none"}, "notes_on_the_results": {"notes": ["Every transition is moved up by 0.88 eV, which makes the least direct gap 7.15 eV, as in HSE06. The band gap in HSE06 is 6.72 eV, and without phonons nothing is absorbed between the two.", "The transition across r²SCAN's least direct gap, at the zone-boundary point k = (0, 0, 1.5), is allowed: its Kane energy 2|p|²/m is 2.06 eV, as a mean over polarisations (0.00 across c and 6.2 along c).", "Some polarisation reaches 1 per μm at 7.15 eV, and at 7.23 eV all of them do, a spread of 0.08 eV. By axis, it is first reached at 7.23 eV across c and 7.15 eV along c.", "Up to 14 eV, the mean ε₂, smoothed by 0.1 eV, has peaks of 3.2 at 7.4 eV, 1.2 at 8.9 eV and 2.2 at 13.1 eV.", "Spin–orbit coupling, which is left out, narrows the least direct gap by 0.80 eV, and may move the onsets by as much."]}, "run_times": {"this_property": ["HSE06 single point with band energies (20 atoms, 25 k-points, bands at 5 k-points): 17 s on 16 vCPUs (AMD EPYC).", "r²SCAN single point with independent-particle optics (20 atoms, 49 k-points, 158 bands, k·p interpolation between the k-points): 75 s on 4 vCPUs (Intel Xeon).", "r²SCAN single point with independent-particle optics (20 atoms, 49 k-points, 1 k-point for the optics, 47 empty bands): 23 s on 4 vCPUs (Intel Xeon).", "Together these used 11 vCPU-minutes."]}}